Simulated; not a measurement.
{"formula": "GdWN3", "space_group": "P2_1/m", "property": "Mössbauer parameters", "of": {"nucleus": "155Gd"}, "method": {"name": "r²SCAN", "program": "dft", "known_error": "In our tests its isomer shifts missed 17 measured ones by 0.02 mm/s on average, of a range of 0.7."}, "notes": ["The parameters are for atoms at rest. Velocities are for the γ ray of 86.5 keV. The coupling is eQVzz, for the ground level's tabulated quadrupole moment Q of +1270 mb (Stone, IAEA, INDC(NDS)-0833, 2021).", "The isomer shift is against a source in SmPd₃, from the density at the nucleus by a straight line that is fitted to the measured shifts of 17 sites. Thirteen of those sites are in closely related silicides, and none is in an oxide. In our tests on three metals, Vzz was 0.4 to 1.6 times the measured one.", "Spin–orbit coupling is left out, which can move the gradients at and beside Gd and W. In our tests it moved some heavy elements' by next to nothing, and Bi's in Bi₂Se₃ by over half.", "The gradients are those of the magnetic state, whose order, uneven filling of the orbitals or slight distortion can give a site a gradient or an asymmetry that the structure's symmetry forbids.", "The remaining notes are on the crystal's structure and ground state.", "The gap in r²SCAN is typically 20 to 30% too narrow, by our tests.", "r²SCAN can choose the wrong magnetic order, or give one to a crystal that really has none."], "caution": "The crystal's structure or ground state is in some doubt; see the notes after the results.", "structure": {"cell": {"a": 5.642, "b": 3.718, "c": 8.023, "beta": 109.98}, "sites": [["Gd", "2e", 0.2248, 0.25, 0.183], ["W", "2e", 0.1557, 0.25, 0.6725], ["N", "2e", 0.0703, 0.25, 0.8762], ["N", "2e", 0.4917, 0.25, 0.7332], ["N", "2e", 0.9849, 0.25, 0.3905]], "relaxed_in": "r²SCAN", "starting_structure": "a calculated one from the Open Quantum Materials Database"}, "values": {"sites": {"Gd": {"isomer_shift_mm_per_s": 0.52, "quadrupole_coupling_mm_per_s": -6.46, "Vzz_1e21_V_per_m2": -14.7, "asymmetry": 0.67, "Vzz_axis": "along b"}}}, "ground_state": {"method": "r²SCAN", "program": "dft", "energy_above_hull_meV_per_atom": 8, "magnetic_order": "antiferromagnetic"}, "notes_on_the_results": {"notes": ["No hyperfine field is given, since in our tests at Eu and Gd its contact part was 3 to 8 times the whole measured field.", "The remaining notes are on the crystal's structure and ground state.", "The crystal lies 8 meV per atom above another structure of this formula, one built by analogy with a form of YWN₃, in space group C2/c."]}, "run_times": {"this_property": ["r²SCAN single point with electric field gradients (20 atoms, 144 k-points, spin-polarised): 40 s on 16 vCPUs (AMD EPYC)."]}}